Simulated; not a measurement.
{"formula": "MgBeSe2", "space_group": "Cm", "property": "relaxed structure and formation energy", "method": {"name": "r²SCAN", "program": "dft", "known_error": "On compounds other than oxides and halides in our tests, it missed measured formation enthalpies by 0.06 eV per atom and volumes by 1.6% on average. Its competing phases and elements may have used any of our builds. Put on one zero, their energies agreed within 0.13 meV per atom in nine of ten, but about one magnetic run in fifty ended in another state."}, "notes": ["A learned potential took the relaxation's first steps, and DFT finished it. No distortion of lower symmetry was looked for, except any that an order of spins or orbitals brings, so the crystal may be unstable against one.", "The hull is built from a list of measured and predicted phases of these elements, in the same method. Most of those were relaxed by a learned potential and then loosely by DFT, which in a few left the potential's cell as it was.", "A label such as Mg1 counts that element's sites, in the structure's order.", "The formation energy is relative to hcp Mg, hcp Be and trigonal Se.", "Our list of phases has no other structure of this formula, so none was compared.", "The gap in r²SCAN is typically 20 to 30% too narrow, by our tests."], "values": {"formation_energy_eV_per_atom": -1.146, "energy_above_hull_meV_per_atom": 60, "cohesive_energy_eV_per_atom": 3.79, "band_gap_eV": 3.33, "gap_is_direct": false, "least_direct_gap_eV": 3.52, "density_g_per_cm3": 3.71, "volume_Å3_per_atom": 21.39, "magnetic_order": "none", "dimensions_of_bonding": 3, "is_polar": true, "nearest_neighbours_Å": {"Be–Se": 2.23, "Mg–Se": 2.53}, "neighbours": {"Mg1 and Mg2": "4 Se at 2.53 to 2.58 Å [MgSe₄ tetrahedron, angles 99 to 116°]", "Be1 and Be2": "4 Se at 2.23 to 2.31 Å [BeSe₄ tetrahedron, angles 107 to 115°]", "Se1 and Se3": "2 Be at 2.25 to 2.30 Å (115 to 121° apart) and 2 Mg at 2.54 to 2.57 Å", "Se2": "1 Be at 2.23 Å and 3 Mg (2 at 2.53 and 1 at 2.54 Å)", "Se4": "3 Be (1 at 2.26 and 2 at 2.31 Å) and 1 Mg at 2.58 Å"}, "shortest_distances_of_other_pairs_Å": {"Be–Be": 3.8, "Mg–Be": 3.85, "Mg–Mg": 3.87}, "lowest_mixture_of_other_formulas": [{"formula": "BeSe", "space_group": "F-43m", "share_of_atoms": 0.5, "formation_energy_eV_per_atom": -0.939, "structure_is_from": "the Materials Project"}, {"formula": "MgSe", "space_group": "P6_3mc", "share_of_atoms": 0.5, "formation_energy_eV_per_atom": -1.473, "structure_is_from": "the Materials Project"}], "energy_above_that_mixture_meV_per_atom": 60}, "structure": {"cell": {"a": 12.912, "b": 3.875, "c": 6.926, "beta": 99.02}, "sites": [["Mg", "2a", 0, 0, 0], ["Mg", "2a", 0.241, 0, 0.7266], ["Be", "2a", 0.4894, 0, 0.4793], ["Be", "2a", 0.748, 0, 0.2476], ["Se", "2a", 0.2002, 0, 0.0782], ["Se", "2a", 0.4404, 0, 0.7742], ["Se", "2a", 0.6658, 0, 0.5121], ["Se", "2a", 0.9247, 0, 0.323]], "relaxed_in": "r²SCAN", "before_relaxation": {"source": "a calculated one from the Alexandria database", "space_group": "Cm", "cell": {"a": 12.982, "b": 3.89, "c": 6.973, "beta": 98.96}, "sites": [["Mg", "2a", 0, 0, 0], ["Mg", "2a", 0.2407, 0, 0.7253], ["Be", "2a", 0.4891, 0, 0.4779], ["Be", "2a", 0.7478, 0, 0.2464], ["Se", "2a", 0.2007, 0, 0.0784], ["Se", "2a", 0.4406, 0, 0.7724], ["Se", "2a", 0.665, 0, 0.5094], ["Se", "2a", 0.9241, 0, 0.3232]]}}, "notes_on_the_results": {"notes": ["Through its 4 Se, each Mg shares corners with 5 Mg (Mg–Se–Mg 99 to 106°) and 7 Be. Through its 4 Se, each Be shares corners with 7 Mg and 5 Be (Be–Se–Be 113 to 121°).", "The MgSe in the mixture lies 11 meV per atom below a measured form, which is in space group Fm-3m (COD 9008673).", "No moments survive from a start with parallel spins.", "The band gap is indirect, from Γ to the zone-boundary point k = (0.5, 0.5, −0.5). The least direct gap lies at a point near k = (0.91, 0, −0.07). Here k is in the reciprocal axes of the conventional cell."]}, "run_times": {"relaxation_and_ground_state": ["The learned potential PET-MAD, first guess at the structure, which DFT may not use (8 atoms): 12 s on 4 vCPUs (AMD EPYC).", "r²SCAN single point, 2 runs (8 atoms): 8 s (60 k-points, spin-polarised) and 18 s (240 k-points) on 4 vCPUs (AMD EPYC).", "r²SCAN relaxation (8 atoms, 60 k-points, 4 steps): 13 s on 4 vCPUs (AMD EPYC).", "r²SCAN single point with band energies, 3 runs (8 atoms, 60 k-points): from 7 s (bands at 34 k-points) to 17 s (bands at 112 k-points) on 4 vCPUs (AMD EPYC), summing to 33 s.", "Together these used 5.6 vCPU-minutes."]}}